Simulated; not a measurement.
{"formula": "ZrS2", "space_group": "Fd-3m", "property": "lattice thermal conductivity", "of": {"temperature_K": 300}, "method": {"name": "the phonons' Boltzmann equation with three-phonon, four-phonon and isotope scattering, and wave-like tunnelling between branches, on forces from r²SCAN", "program": "The DFT code, phono3py 4.13 and FourPhonon 1.3, with our own scripts for the force constants", "known_error": "In our test of r²SCAN near 300 K on 44 crystals that are bonded in three dimensions, it lay typically 13% above single crystals' measured values and 50% above polycrystals', and one in ten was off by a factor of 2."}, "notes": ["The conductivity is a mean over directions, for the perfect lattice as it is at 0 K, whether or not that survives to this temperature.", "The force constants were fitted to the forces in 48 randomly displaced supercells, with Born charges found by perturbation theory with r²SCAN.", "The strongest bonds set the cubic forces' share, which says little of a loosely held atom.", "The carriers' medians are weighted by the heat that each mode carries, and that of the free path needn't be the product of the other two. These medians follow whichever modes still carry the heat, so more scattering can raise them.", "Branches are counted from the lowest at each wavevector.", "The phonons' mesh has 729 wavevectors, and a listed mode's share of the heat is that of all its equivalent wavevectors together. The modes nearest Γ also stand for the longer waves that the mesh misses, so their shares, and those of the lowest frequencies, depend on the mesh.", "Tunnelling between branches is in the conductivity, and is left out of the shares of the heat and of the medians.", "Wavevectors q are in the reciprocal axes of the conventional cell."], "structure": {"origin_choice": 2, "cell": {"a": 10.471}, "sites": [["Zr", "16c", 0, 0, 0], ["S", "32e", 0.2455, 0.2455, 0.2455]], "relaxed_in": "r²SCAN", "starting_structure": "a calculated one from the Alexandria database"}, "values": {"conductivity_W_per_m_K": 4.8, "isotopically_pure_conductivity_W_per_m_K": 4.9, "conductivity_in_100_nm_grains_W_per_m_K": 2.9, "frequency_below_which_heat_is_carried_in_100_nm_grains_cm-1": {"50%": 60, "90%": 98}, "percent_of_heat_by_the_lowest_three_branches_in_100_nm_grains": 65, "lattice_thermal_diffusivity_mm2_per_s": 3.1, "isochoric_heat_capacity_MJ_per_m3_K": 1.57, "heat_carriers": {"median_free_path_nm": 56, "median_speed_km_per_s": 2.7, "median_lifetime_ps": 18, "percent_of_heat_capacity_that_carries_half_the_heat": 0.79}, "frequency_below_which_heat_is_carried_cm-1": {"50%": 41, "90%": 83}, "percent_of_heat_by_frequency_cm-1": {"0 to 20": 12, "20 to 40": 34, "40 to 60": 22, "60 to 80": 17, "80 to 100": 10, "100 to 120": 1, "over 120": 4}, "percent_of_heat_by_branch": {"1": 20, "2": 32, "3": 26, "4": 8, "5": 4, "6": 5, "7 to 36": 6}, "modes_that_carry_the_most_heat": [{"branch": 3, "at": "q = (1/9, 1/9, 1/9)", "equivalent_wavevectors": 8, "frequency_cm-1": 31, "speed_km_per_s": 4.9, "lifetime_ps": 58, "percent_of_heat": 9.1}, {"branch": 3, "at": "q = (2/9, 0, 0)", "equivalent_wavevectors": 6, "frequency_cm-1": 31, "speed_km_per_s": 4.3, "lifetime_ps": 91, "percent_of_heat": 7.8}, {"branch": 1, "at": "q = (1/9, 1/9, 1/9)", "equivalent_wavevectors": 8, "frequency_cm-1": 15, "speed_km_per_s": 2.3, "lifetime_ps": 170, "percent_of_heat": 5.8}, {"branch": 2, "at": "q = (1/9, 1/9, 1/9)", "equivalent_wavevectors": 8, "frequency_cm-1": 15, "speed_km_per_s": 2.3, "lifetime_ps": 170, "percent_of_heat": 5.8}, {"branch": 2, "at": "q = (1/3, 1/9, 1/9)", "equivalent_wavevectors": 24, "frequency_cm-1": 32, "speed_km_per_s": 2.9, "lifetime_ps": 29, "percent_of_heat": 3.3}, {"branch": 1, "at": "q = (2/9, 2/9, 0)", "equivalent_wavevectors": 12, "frequency_cm-1": 22, "speed_km_per_s": 2.1, "lifetime_ps": 78, "percent_of_heat": 2.5}, {"branch": 3, "at": "q = (1/3, 1/9, 1/9)", "equivalent_wavevectors": 24, "frequency_cm-1": 51, "speed_km_per_s": 3.2, "lifetime_ps": 17, "percent_of_heat": 2.5}, {"branch": 2, "at": "q = (1/3, 1/3, 1/9)", "equivalent_wavevectors": 24, "frequency_cm-1": 41, "speed_km_per_s": 3.2, "lifetime_ps": 18, "percent_of_heat": 2.3}], "heat_capacity_weighted_anharmonic_linewidth_percent_of_frequency": 3.2, "cubic_forces_at_classical_thermal_displacements_percent_of_harmonic": 18, "four_phonon_percent_of_heat_carrying_phonons_scattering": 7, "tunnelling_percent_of_conductivity": 8}, "measured": ["Measured on ZrS2 (P-3m1): thermal conductivity 2.22 W/(m K)."], "ground_state": {"method": "r²SCAN", "program": "dft", "energy_above_hull_meV_per_atom": 8, "magnetic_order": "none"}, "notes_on_the_results": {"notes": ["The conductivity would be 8% higher without four-phonon scattering, and 1% higher in the relaxation-time approximation.", "Our own correction for the longest sound waves, which phono3py's mesh samples poorly, gives 14% of the conductivity.", "The grains' walls are taken to scatter every phonon. The conductivity in grains includes 0.37 W/(m K) of tunnelling, which was calculated again with the walls' scattering added to the modes' widths.", "Tunnelling isn't calculated again for the mean values without four-phonon scattering and with one isotope of each element, but is held at 0.40 W/(m K).", "By the fitted force constants, the lowest optical mode at Γ is 60 cm⁻¹, with 83% of its kinetic energy on Zr and 17% on S; and the lowest mode of the waves that double the cell, at L, is 37 cm⁻¹, moving the atoms mostly across the wavevector, with 66% of its kinetic energy on Zr and 34% on S. Under 40 cm⁻¹ the fit can be off by tens of cm⁻¹, and can hide a weak instability. A mode can be low because its atoms are heavy, so these shares needn't show which atom is held most loosely.", "A separate calculation of its harmonic spectrum, by frozen waves, found no imaginary mode at its own wavevectors.", "The remaining notes are on the crystal's structure and ground state.", "The crystal lies 8 meV per atom above another structure of this formula, one from the Materials Project in space group P-3m1.", "At its size, the gap in r²SCAN is typically 20 to 40% too narrow, by our tests, and can be under half the real one."]}, "run_times": {"this_property": ["Drawing of randomly displaced supercells: 1 s on 4 vCPUs (AMD EPYC).", "r²SCAN single point, 52 runs: from 4 s (36 atoms, 9 k-points) to 26 s (48 atoms, 12 k-points) on 16 vCPUs, summing to 9.0 min.", "r²SCAN DFPT permittivity and Born charges with their ground state (12 atoms, 5×5×5 k-mesh, further k-points of its own for the field's response): 8 s on 16 vCPUs (AMD EPYC).", "phono3py and FourPhonon, phonon Boltzmann transport with three-phonon scattering and randomly sampled four-phonon processes, after a fit of force constants to given forces (12 atoms, 729 three-phonon q-points): 78 s on 16 vCPUs (AMD EPYC).", "Together these used 2.8 vCPU-hours."]}}